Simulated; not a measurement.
{"formula": "Co3Ni2Rh", "space_group": "Fddd", "property": "orbital make-up of the electronic states", "method": {"name": "r²SCAN, with Löwdin's projections of the states", "program": "our DFT code", "known_error": "In our tests on 61 crystals, our DFT code and VASP agreed within 0.05 eV on a centre and 1 point on a share nine times in ten, but another choice of orbitals often changes a share by 10 to 60% of itself, and typically moves a centre by 0.1 eV, or by 0.3 for an early metal's d and 0.7 for a metal's p."}, "notes": ["Our DFT code projects the states on free atoms' orbitals, made orthogonal by Löwdin's method, and our own script averages over energy, so counts and shares are approximate.", "A shell's centre is the mean energy of the middle 80% of its filled states, over all its element's atoms, and its marks are the means around their 10% and 90% points. Its count includes its share of the bonds, so a formally empty shell has one too.", "Energies are from the Fermi level, and states are counted down to −12 eV. A shell may have gaps between its marks, so its centre is a mean and needn't be a level. Weight in a distant band can pull a mark far out, and the centre too.", "Densities of states are of both spins, and are converged to about 5%, except beside narrow peaks and in dips. Those at the Fermi level are averaged over about 0.1 eV, so beside a steep edge they take in its tail.", "The rest of the states lies in shells that aren't named, such as most elements' outer s, or in no orbital, as between the atoms. Most metals' empty p shells aren't projected on, so their neighbours' counts and shares take in part of that weight.", "The remaining notes are on the crystal's structure and ground state.", "r²SCAN puts the magnetic metals Cr, Fe and Co too low in energy beside many of their compounds, so one that has been made can seem unstable, most of all where that element is among its competing phases.", "r²SCAN can give a metal moments that are too large, or that the real one lacks, and can choose the wrong order."], "caution": "The crystal's structure or ground state is in some doubt; see the notes after the results.", "values": {"filled_shells": {"Co 3d": {"electrons_per_atom": 7.7, "centre_eV": -2.93, "lower_mark_eV": -5.0, "upper_mark_eV": -0.9}, "Ni 3d": {"electrons_per_atom": 8.8, "centre_eV": -2.24, "lower_mark_eV": -4.3, "upper_mark_eV": -0.8}, "Rh 4d": {"electrons_per_atom": 8.4, "centre_eV": -3.29, "lower_mark_eV": -5.5, "upper_mark_eV": -0.9}}, "states_at_the_fermi_level_per_eV_per_atom": 0.81, "mean_states_per_eV_per_atom_in_ranges_from_the_fermi_level": {"−1.5 to 0 eV": 1.41, "−0.3 to 0 eV": 0.82, "0 to 0.3 eV": 0.77, "0 to 1.5 eV": 1.0}, "shares_at_the_fermi_level_percent": {"Co 3d": 48, "Ni 3d": 30, "Rh 4d": 11, "the rest": 11}, "states_at_the_fermi_level_per_eV_per_atom_of_its_element": {"Co 3d": 0.77, "Ni 3d": 0.73, "Rh 4d": 0.54}}, "structure": {"origin_choice": 2, "cell": {"a": 5.12, "b": 6.932, "c": 15.343}, "sites": [["Co", "8a", 0.125, 0.125, 0.125], ["Co", "16g", 0.125, 0.125, 0.4572], ["Ni", "16g", 0.125, 0.125, 0.2881], ["Rh", "8b", 0.125, 0.125, 0.625]], "relaxed_in": "r²SCAN", "starting_structure": "a calculated one from the Alexandria database"}, "ground_state": {"method": "r²SCAN", "program": "our DFT code", "energy_above_hull_meV_per_atom": 30, "magnetic_order": "ferromagnetic"}, "notes_on_the_results": {"notes": ["Within 1.5 eV of the Fermi level the density of states, per eV and atom and averaged over about 0.1 eV, is highest (2.20) at the lower end of that range. Within 1.5 eV of the Fermi level it is lowest (0.42) at the upper end of that range.", "The remaining notes are on the crystal's structure and ground state.", "The ground state leaves out spin–orbit coupling, which is strong on Rh, and can change or remove the moments, and with them the order and any gap."]}, "run_times": {"this_property": ["Our DFT code, r²SCAN single point with density of states (12 atoms, 9×9×9 k-mesh, 17×17×17 k-mesh for the density of states, spin-polarised): 6.6 min on 16 vCPUs (Intel Xeon)."]}}